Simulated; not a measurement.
{"material": "K(110) on ReB₂(10−10) (rhenium diboride structure)", "family": "metal films on borides", "design": {"metal": "K(110)", "substrate": "ReB2(10-10)"}, "interface": "K(110) on ReB₂(10−10) (rhenium diboride structure)", "metal_structure": "bcc", "model": "A clean film on a clean face, at 0 K. It is strained to a common cell with at least six of its atoms to a layer, and never to a smaller one or a multiple of that, even where the two lattices match, so it usually meets the face at many different sites. The work of adhesion is the work to part them, or twice the metal's surface energy if that is less. The contact angle follows from it by the Young–Dupré equation.", "method": "r²SCAN+rVV10 with PAW at 450 eV, in the DFT code. The learned potential PET-MAD searched for the face's reconstruction and the film's placing, and DFT relaxed the lowest that it found, with the ceramic's lower half held and the film's outer layers rigid. There is no dipole correction. Each material's crystal and surface energy, and an insulator's band edges, were calculated once beforehand, and aren't among this design's timed runs.", "check_against_measurements": {"summary": "The work of adhesion was compared with published wetting, mostly read at second hand (Samsonov 1973, Passerone 2006 and 2007, and others). Nearly all is of liquid drops, whose works were divided by 0.78, the median ratio of the liquids' measured tensions to the calculated surface energies. On 18 pairs, changes were 1.21 J/m² off, against 1.36 for predicting none. All 18 were calculated to wet fully, though 13 were measured at over 90°, perhaps on oxidised faces. Each value is then twice the metal's surface energy, whatever the substrate. With one disputed pair, Cu on TiB₂, the method is no better than predicting no change. The height is unchecked. Those pairs are all on TiB₂, ZrB₂ and HfB₂, so the other borides are unchecked, as are films of Sb, Bi and compounds.", "properties": {"work of adhesion": {"bar": "missed, with an error in a change of 1.21 J/m² where at most 0.45 was allowed, and 55% of signs right where 80% were needed", "least_change_taken_as_resolved": "1.3 J/m²"}}}, "known_limit": "The work to part is the strained film's, while the metal's surface energy is the unstrained one. The contact angle, the cap on the work of adhesion and any interface energy therefore mix the two, and may be biased where the strain changes the film's area by over 5%, as it does in this cell. The size of that bias wasn't calculated.", "warnings": ["To fit the cell, the film is strained by over 7% in one direction, far more than a thick film would hold. The work to part is that strained film's, while the metal's surface energy, which sets the contact angle and caps the work of adhesion, is the unstrained one."], "work_of_adhesion_J_per_m2": 0.26, "work_to_part_J_per_m2": 1.43, "work_to_part_before_sides_relax_J_per_m2": 1.47, "work_to_part_by_PET_MAD_J_per_m2": 1.21, "given_back_as_sides_relax_J_per_m2": {"film": 0.02, "ceramic": 0.02}, "contact_angle_degrees": 0, "metal_surface_energy_J_per_m2": 0.13, "ceramic_surface_energy_mean_of_both_faces_J_per_m2": 3.74, "first_layer_above_highest_ceramic_atom_angstrom": 2.66, "first_layer_to_nearest_ceramic_atom": {"K–Re": {"least_angstrom": 3.4, "mean_angstrom": 3.47, "film_atoms": 6, "film_atoms_near_the_least": 6, "near_means_within_angstrom": 0.35}, "K–B": {"least_angstrom": 2.88, "mean_angstrom": 2.95, "film_atoms": 6, "film_atoms_near_the_least": 6, "near_means_within_angstrom": 0.35}}, "in_the_top_angstrom_of_a_cell_of_the_bare_face": "2 Re and 4 B", "area_angstrom2": 108.0, "film_principal_strains": [-0.0054, -0.0892], "angle_as_laid_between_film_shortest_in_plane_bond_and_face_shortest_repeat_degrees": 57.1, "k_mesh": [4, 2, 1], "crystals": ["ReB₂ is indexed in P63/mmc, with a = 2.897 Å, c = 7.457 Å, as DFT relaxed it. It started from the Crystallography Open Database's entry 2310090, which PET-MAD relaxed first."], "structure_relaxed_by_PET_MAD": {"cell_angstrom": [[0.0, 7.457, 0.0], [-14.486, 0.0, 0.0], [0.0, 0.0, 33.629]], "elements": ["Re", "Re", "Re", "Re", "Re", "B", "B", "B", "B", "B", "B", "B", "B", "B", "B", "Re", "Re", "Re", "Re", "Re", "B", "B", "B", "B", "B", "B", "B", "B", "B", "B", "Re", "Re", "Re", "Re", "Re", "B", "B", "B", "B", "B", "B", "B", "B", "B", "B", "Re", "Re", "Re", "Re", "Re", "B", "B", "B", "B", "B", "B", "B", "B", "B", "B", "Re", "Re", "Re", "Re", "Re", "B", "B", "B", "B", "B", "B", "B", "B", "B", "B", "Re", "Re", "Re", "Re", "Re", "B", "B", "B", "B", "B", "B", "B", "B", "B", "B", "Re", "Re", "Re", "Re", "Re", "B", "B", "B", "B", "B", "B", "B", "B", "B", "B", "Re", "Re", "Re", "Re", "Re", "B", "B", "B", "B", "B", "B", "B", "B", "B", "B", "K", "K", "K", "K", "K", "K", "K", "K", "K", "K", "K", "K", "K", "K", "K", "K", "K", "K", "K", "K", "K", "K", "K", "K"], "positions_angstrom": [[-11.588, 1.864, 5.502], [-8.69, 1.864, 5.502], [-5.793, 1.864, 5.502], [-2.896, 1.864, 5.502], [-14.485, 1.864, 5.502], [-11.588, 4.072, 5.5], [-8.69, 4.072, 5.5], [-5.793, 4.072, 5.5], [-2.896, 4.072, 5.5], [-14.485, 4.072, 5.5], [-11.588, 7.113, 5.502], [-8.69, 7.113, 5.502], [-5.793, 7.113, 5.502], [-2.896, 7.113, 5.502], [-14.485, 7.113, 5.502], [-10.14, 5.592, 6.213], [-7.242, 5.592, 6.213], [-4.345, 5.592, 6.213], [-1.448, 5.592, 6.213], [-13.037, 5.592, 6.213], [-10.139, 3.374, 6.113], [-7.242, 3.374, 6.113], [-4.345, 3.374, 6.113], [-1.447, 3.374, 6.113], [-13.036, 3.374, 6.113], [-10.139, 0.354, 6.113], [-7.242, 0.354, 6.113], [-4.345, 0.354, 6.113], [-1.447, 0.354, 6.113], [-13.036, 0.354, 6.113], [-10.14, 1.864, 7.865], [-7.243, 1.864, 7.865], [-4.346, 1.864, 7.865], [-1.448, 1.864, 7.865], [-13.037, 1.864, 7.865], [-10.14, 4.079, 7.872], [-7.243, 4.079, 7.872], [-4.346, 4.079, 7.872], [-1.448, 4.079, 7.872], [-13.037, 4.079, 7.872], [-10.14, 7.106, 7.872], [-7.243, 7.106, 7.872], [-4.346, 7.106, 7.872], [-1.448, 7.106, 7.872], [-13.037, 7.106, 7.872], [-11.589, 5.593, 8.704], [-8.692, 5.593, 8.704], [-5.794, 5.593, 8.704], [-2.897, 5.593, 8.704], [0.0, 5.593, 8.704], [-11.589, 3.37, 8.704], [-8.692, 3.37, 8.704], [-5.794, 3.37, 8.704], [-2.897, 3.37, 8.704], [0.0, 3.37, 8.704], [-11.589, 0.358, 8.704], [-8.692, 0.358, 8.704], [-5.794, 0.358, 8.704], [-2.897, 0.358, 8.704], [0.0, 0.358, 8.704], [-11.587, 1.863, 10.402], [-8.69, 1.862, 10.404], [-5.792, 1.862, 10.404], [-2.895, 1.862, 10.404], [0.002, 1.863, 10.402], [-11.589, 4.092, 10.387], [-8.691, 4.091, 10.389], [-5.794, 4.09, 10.39], [-2.897, 4.091, 10.389], [0.001, 4.092, 10.387], [-11.588, 7.094, 10.387], [-8.691, 7.093, 10.388], [-5.793, 7.092, 10.388], [-2.896, 7.093, 10.389], [0.001, 7.094, 10.387], [-10.14, 5.591, 11.222], [-7.241, 5.588, 11.223], [-4.344, 5.589, 11.223], [-1.445, 5.591, 11.222], [-13.036, 5.59, 11.222], [-10.141, 3.388, 11.209], [-7.242, 3.385, 11.22], [-4.346, 3.385, 11.22], [-1.447, 3.388, 11.21], [-13.037, 3.387, 11.217], [-10.14, 0.34, 11.217], [-7.243, 0.338, 11.213], [-4.345, 0.339, 11.214], [-1.448, 0.34, 11.217], [-13.037, 0.339, 11.207], [-10.139, 1.861, 12.856], [-7.24, 1.86, 12.865], [-4.343, 1.86, 12.866], [-1.445, 1.861, 12.856], [-13.035, 1.864, 12.853], [-10.143, 4.088, 12.937], [-7.238, 4.082, 12.962], [-4.348, 4.083, 12.961], [-1.442, 4.088, 12.938], [-13.036, 4.078, 12.966], [-10.138, 7.101, 12.965], [-7.244, 7.087, 12.948], [-4.34, 7.087, 12.949], [-1.447, 7.101, 12.966], [-13.035, 7.093, 12.938], [-11.589, 5.588, 13.651], [-8.694, 5.59, 13.657], [-5.792, 5.579, 13.667], [-2.89, 5.591, 13.658], [-14.48, 5.588, 13.651], [-11.579, 3.39, 13.608], [-8.7, 3.391, 13.586], [-5.793, 3.382, 13.642], [-2.886, 3.392, 13.585], [-14.492, 3.389, 13.609], [-11.596, 0.329, 13.589], [-8.684, 0.33, 13.608], [-5.793, 0.32, 13.567], [-2.901, 0.331, 13.612], [-14.475, 0.329, 13.588], [-13.023, 3.675, 16.264], [-15.741, 7.545, 16.259], [-18.175, 3.741, 16.37], [-20.259, 7.603, 16.42], [-22.342, 3.743, 16.362], [-10.311, 7.552, 16.257], [-10.57, 4.843, 20.362], [-13.011, 8.54, 20.359], [-15.451, 4.84, 20.345], [-17.848, 8.609, 20.508], [-20.25, 4.886, 20.528], [-22.658, 8.603, 20.506], [-12.994, 4.737, 24.38], [-15.408, 8.466, 24.38], [-17.823, 4.737, 24.38], [-20.237, 8.466, 24.38], [-22.652, 4.737, 24.38], [-10.58, 8.466, 24.38], [-10.58, 4.737, 28.129], [-12.994, 8.466, 28.129], [-15.408, 4.737, 28.129], [-17.823, 8.466, 28.129], [-20.237, 4.737, 28.129], [-22.652, 8.466, 28.129]]}, "structure_relaxed_by_DFT": {"cell_angstrom": [[0.0, 7.457, 0.0], [-14.486, 0.0, 0.0], [0.0, 0.0, 33.629]], "elements": ["Re", "Re", "Re", "Re", "Re", "B", "B", "B", "B", "B", "B", "B", "B", "B", "B", "Re", "Re", "Re", "Re", "Re", "B", "B", "B", "B", "B", "B", "B", "B", "B", "B", "Re", "Re", "Re", "Re", "Re", "B", "B", "B", "B", "B", "B", "B", "B", "B", "B", "Re", "Re", "Re", "Re", "Re", "B", "B", "B", "B", "B", "B", "B", "B", "B", "B", "Re", "Re", "Re", "Re", "Re", "B", "B", "B", "B", "B", "B", "B", "B", "B", "B", "Re", "Re", "Re", "Re", "Re", "B", "B", "B", "B", "B", "B", "B", "B", "B", "B", "Re", "Re", "Re", "Re", "Re", "B", "B", "B", "B", "B", "B", "B", "B", "B", "B", "Re", "Re", "Re", "Re", "Re", "B", "B", "B", "B", "B", "B", "B", "B", "B", "B", "K", "K", "K", "K", "K", "K", "K", "K", "K", "K", "K", "K", "K", "K", "K", "K", "K", "K", "K", "K", "K", "K", "K", "K"], "positions_angstrom": [[-11.588, 1.864, 5.502], [-8.69, 1.864, 5.502], [-5.793, 1.864, 5.502], [-2.896, 1.864, 5.502], [-14.485, 1.864, 5.502], [-11.588, 4.072, 5.5], [-8.69, 4.072, 5.5], [-5.793, 4.072, 5.5], [-2.896, 4.072, 5.5], [-14.485, 4.072, 5.5], [-11.588, 7.113, 5.502], [-8.69, 7.113, 5.502], [-5.793, 7.113, 5.502], [-2.896, 7.113, 5.502], [-14.485, 7.113, 5.502], [-10.14, 5.592, 6.213], [-7.242, 5.592, 6.213], [-4.345, 5.592, 6.213], [-1.448, 5.592, 6.213], [-13.037, 5.592, 6.213], [-10.139, 3.374, 6.113], [-7.242, 3.374, 6.113], [-4.345, 3.374, 6.113], [-1.447, 3.374, 6.113], [-13.036, 3.374, 6.113], [-10.139, 0.354, 6.113], [-7.242, 0.354, 6.113], [-4.345, 0.354, 6.113], [-1.447, 0.354, 6.113], [-13.036, 0.354, 6.113], [-10.14, 1.864, 7.865], [-7.243, 1.864, 7.865], [-4.346, 1.864, 7.865], [-1.448, 1.864, 7.865], [-13.037, 1.864, 7.865], [-10.14, 4.079, 7.872], [-7.243, 4.079, 7.872], [-4.346, 4.079, 7.872], [-1.448, 4.079, 7.872], [-13.037, 4.079, 7.872], [-10.14, 7.106, 7.872], [-7.243, 7.106, 7.872], [-4.346, 7.106, 7.872], [-1.448, 7.106, 7.872], [-13.037, 7.106, 7.872], [-11.589, 5.593, 8.704], [-8.692, 5.593, 8.704], [-5.794, 5.593, 8.704], [-2.897, 5.593, 8.704], [0.0, 5.593, 8.704], [-11.589, 3.37, 8.704], [-8.692, 3.37, 8.704], [-5.794, 3.37, 8.704], [-2.897, 3.37, 8.704], [0.0, 3.37, 8.704], [-11.589, 0.358, 8.704], [-8.692, 0.358, 8.704], [-5.794, 0.358, 8.704], [-2.897, 0.358, 8.704], [0.0, 0.358, 8.704], [-11.588, 1.865, 10.414], [-8.691, 1.864, 10.414], [-5.794, 1.864, 10.416], [-2.898, 1.864, 10.414], [-0.0, 1.865, 10.414], [-11.589, 4.088, 10.385], [-8.69, 4.088, 10.386], [-5.794, 4.086, 10.389], [-2.898, 4.088, 10.386], [0.001, 4.088, 10.385], [-11.588, 7.099, 10.385], [-8.692, 7.098, 10.387], [-5.794, 7.097, 10.386], [-2.897, 7.098, 10.387], [-0.001, 7.099, 10.385], [-10.14, 5.595, 11.22], [-7.243, 5.591, 11.223], [-4.346, 5.591, 11.223], [-1.448, 5.595, 11.22], [-13.037, 5.592, 11.219], [-10.14, 3.38, 11.222], [-7.242, 3.377, 11.232], [-4.346, 3.377, 11.232], [-1.448, 3.38, 11.222], [-13.037, 3.378, 11.23], [-10.14, 0.352, 11.231], [-7.243, 0.35, 11.226], [-4.346, 0.35, 11.227], [-1.449, 0.352, 11.231], [-13.037, 0.35, 11.222], [-10.141, 1.869, 12.893], [-7.244, 1.862, 12.9], [-4.345, 1.863, 12.9], [-1.448, 1.869, 12.894], [-13.038, 1.863, 12.893], [-10.145, 4.099, 12.941], [-7.235, 4.088, 12.963], [-4.354, 4.089, 12.963], [-1.444, 4.099, 12.941], [-13.038, 4.088, 12.966], [-10.136, 7.102, 12.966], [-7.25, 7.089, 12.948], [-4.339, 7.09, 12.95], [-1.454, 7.102, 12.966], [-13.037, 7.088, 12.941], [-11.588, 5.593, 13.617], [-8.693, 5.598, 13.618], [-5.794, 5.586, 13.624], [-2.895, 5.598, 13.619], [-14.487, 5.593, 13.617], [-11.578, 3.398, 13.61], [-8.702, 3.402, 13.573], [-5.794, 3.394, 13.663], [-2.887, 3.402, 13.572], [-14.497, 3.397, 13.612], [-11.6, 0.332, 13.592], [-8.682, 0.335, 13.635], [-5.795, 0.323, 13.558], [-2.907, 0.335, 13.637], [-14.474, 0.332, 13.59], [-13.032, 3.718, 16.27], [-15.712, 7.523, 16.278], [-18.212, 3.726, 16.338], [-20.249, 7.536, 16.427], [-22.322, 3.727, 16.333], [-10.343, 7.524, 16.275], [-10.574, 4.798, 20.35], [-13.006, 8.522, 20.42], [-15.44, 4.8, 20.344], [-17.847, 8.567, 20.49], [-20.249, 4.833, 20.488], [-22.649, 8.565, 20.486], [-12.997, 4.736, 24.416], [-15.412, 8.464, 24.416], [-17.826, 4.736, 24.416], [-20.24, 8.464, 24.416], [-22.655, 4.736, 24.416], [-10.583, 8.464, 24.416], [-10.583, 4.736, 28.165], [-12.997, 8.464, 28.165], [-15.412, 4.736, 28.165], [-17.826, 8.464, 28.165], [-20.24, 4.736, 28.165], [-22.655, 8.464, 28.165]]}, "work_of_adhesion_is_capped": "The calculated work to part is larger than the metal's own work of cohesion, so the work of adhesion is the latter. The work to part is the interface's, and a margin of under about 0.1 J/m² doesn't settle which would break first.", "run_times": ["search of a film's placings with PET-MAD (144 atoms): 143 s on 16 vCPUs (AMD EPYC).", "r²SCAN+rVV10 relaxation of a slab, 5 runs (24 to 144 atoms): 38 to 510 s each on 16 vCPUs (AMD EPYC, Intel Xeon)."]}